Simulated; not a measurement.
{"formula": "Co5Pd", "space_group": "C2/m", "property": "magnetic moments under pressure", "method": {"name": "r²SCAN, from cells of slightly less and more volume with the shape and atoms relaxed, at 0 K", "program": "dft", "known_error": "In our tests of r²SCAN on three strongly magnetic metals, the net moment's fall with pressure was within 12% of the measured one in two of them, but three times too small in YFe₂, and in 29 crystals whose d ln m/d ln V was 1 or more, another meta-GGA found no magnetic order in half, and typically differed by a factor of two in the rest."}, "notes": ["The remaining notes are on the crystal's structure and ground state.", "r²SCAN puts the magnetic metals Cr, Fe and Co too low in energy beside many of their compounds, so one that has been made can seem unstable, most of all where that element is among its competing phases.", "r²SCAN can give a metal moments that are too large, or that the real one lacks, and can choose the wrong order."], "values": {"log_moment_slope_with_log_volume": 0.42, "hydrostatic_bulk_modulus_GPa": 197}, "structure": {"cell": {"a": 8.067, "b": 3.551, "c": 5.133, "beta": 108.37}, "sites": [["Co", "2a", 0, 0, 0], ["Co", "4i", 0.3268, 0, 0.1552], ["Co", "4i", 0.3349, 0, 0.6815], ["Pd", "2c", 0, 0, 0.5]], "relaxed_in": "r²SCAN", "starting_structure": "a calculated one from the Alexandria database"}, "ground_state": {"method": "r²SCAN", "program": "dft", "energy_above_hull_meV_per_atom": 60, "magnetic_order": "ferromagnetic"}, "notes_on_the_results": {"notes": ["With 2% less and more volume (steps of 0.02 in ln V), and the shape and atoms relaxed, in the same magnetic order, the pressure changes by +4.13 and −3.74 GPa, which is a bulk modulus of 197 GPa. Each 1% of volume changes a by 0.32%, b by 0.29% and c by 0.37%, and the angles too.", "The integral of the spin density's size, which is 1.86 μB per atom, changes by −0.86% when squeezed and by +0.81% when stretched, so d ln m/d ln V is 0.42. The net moment changes by −0.083 and +0.079 μB per formula unit."]}, "run_times": {"this_property": ["r²SCAN relaxation in a fixed cell, 9 runs (6 atoms, 1,280 k-points, spin-polarised): from 19 s (1 step) to 34 s (3 steps) on 16 vCPUs (AMD EPYC), summing to 4.1 min."]}}